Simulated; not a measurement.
{"film": "amorphous InGaZnO₄ (cooled at 3 K/ps)", "defect": "one or two trapped holes", "series": "Trapped holes in amorphous InGaZnO₄ (cooled at 3 K/ps), from site to site", "method": "Plane-wave PAW DFT in our DFT code, at the one k-point (¼, ¼, ¼) and at the film's own fixed lattice. r²SCAN found the structures, with the middle of a smooth cutoff at 330 eV in the searches and then at 540 eV. HSE06, DD-PBE0 and HISS are single points at those structures, at 510 eV. DD-PBE0 has 1/ε∞ = 0.275 of exact exchange, by the film's calculated ε∞, and HISS is a double range-separated hybrid. An even number of electrons was relaxed without spin, and then tested for a lower magnetic state in r²SCAN, but not in the hybrids. \"HSE06, relaxed\" is no single point, but has each structure converged again in HSE06. At each charge DFT relaxed starting structures about the site. Where a first round of those gave a form of the wanted sort, with an even number of electrons, a learned potential proposed more. The lowest form of that sort was taken, which needn't be the lowest in the cell. Where hops were searched, it then settled, step by step, into any lower minimum that it reaches with its charge kept, either over less than 0.2 eV or, if that minimum is no hop away, by a way no higher than its lowest hop. The film wasn't annealed about it. No atom comes or goes, and charge 0 is the perfect film. At +2 two O are bonded, as a peroxide. The first starts lay within about 3.5 Å of the chosen O, and were followed wherever they relaxed to. At +1 one hole is trapped, within 4.2 Å of the chosen O, and may lie on other atoms. A single hole counts as trapped if two atoms have at least 0.45 of its spin in r²SCAN, by Hirshfeld's moments. r²SCAN tends to spread a hole, and to distort the film too little about it. It may find none where a hybrid would, and the hybrids' single points may bind one too weakly. That, or a missed form, would make the correlation energy U too low. So a hole was also relaxed in HSE06 directly, with the metals pushed back from one O near the defect, and the spin set there. It began from r²SCAN's lowest minimum, or from the form with no hole, and r²SCAN's starts may include its result. In \"HSE06, relaxed\", levels and comparisons between sites take the lower of the two forms, unless that hole went over 4.2 Å away. Where it's over 0.1 eV the lower, those comparisons leave out the other methods' values that involve this charge, as a film's means always do. They leave out those values in every method where HSE06's hole didn't stay at the defect, and r²SCAN's lies over 0.2 eV above one that spread or went elsewhere. A formation energy has the Fermi level at the same method's conduction edge and has Kumagai and Oba's correction for a charge's images. A level (q/q′) is the Fermi level at which those charges' lowest forms tie. Unless they say otherwise, levels are counted from the same method's conduction edge in the perfect cell, with its atoms at rest, so a positive one is in the band. The valence edge is that cell's highest filled level, and a level under it means that the holes would rather be in the band. Two charges' forms may lie at different places, and what is calculated from both then includes the energy of that move. The edges are from a 2×2×2 mesh through Γ. Electrons that spread over more than a quarter of the atoms are the band's, and give no value. Atoms' charges and spins, lengths and harmonic wavenumbers are r²SCAN's, the last with all but the defect's own atoms held. A free energy adds the ideal gases, those atoms' modes and an O₂'s spin states, less the chosen O's three modes for each O of the film that those atoms include or replace, and no other change in the film's vibrations or edges. To see whether the glass itself had relaxed, each of r²SCAN's forms was undone and relaxed, which can miss a gain. A form one hop away wasn't, and may include one. It's the end of a hop that was recorded, and others may end lower. In, Ga and Zn count as bonded to O, F or N within 2.65, 2.35 and 2.5 Å, and to Cl within 0.35 more. Two anions are bonded within 2.1 Å, or 2.3 with Cl. A metal's count of O leaves out an added O₂. Its bond to O is broken or made if it passes that length by 0.15 Å on both sides. Coordinates are in Å from the middle of the defect's anions, or from the O that has most of a lone hole, as are a form's distances to the chosen site and to other forms. The film's change leaves out any atom that is added or taken out, with its bonds.", "film's_making": "The film is modelled by 8 cubic, periodic and stoichiometric cells of 168 atoms, with no surface and no hydrogen of their own. A learned potential cooled each from a melt, at 3 K/ps from 1,900 to 700 K, at no pressure. r²SCAN relaxed the cells to zero pressure, though a cube keeps a shear stress of about 1 GPa, and aged them: it put a vacancy (neutral, and +2) or a proton at each O, or a hydride beside each metal atom, relaxed, undid that and relaxed again, and kept any form that was over 0.04 eV lower with no O–O or metal–metal bond. A wider search can still find lower ones. A sputtered or ALD film isn't made so, and its structure may differ.", "known_errors": "At 30 sites of ten such defects in three compositions, r²SCAN's search was repeated with up to twice the starts and other random shakes. Of their 55 forms, 51 kept their energy within 0.05 eV. The other four differed by 0.3 to 0.5 eV (20 to 35% of r²SCAN's mean gap), two each way, so a search can miss a lower form. In cells four times as large, relaxed again in r²SCAN at the lower cutoff and with no new search, 55 formation energies moved by 0.13 eV, and 39 levels by 0.12 (root mean squares; both about 9% of that gap). Those of charged added O, of two holes and of two trapped electrons moved by up to 0.5. One lone hole spread further there. At the same structures, 16 r²SCAN levels differed in VASP by 0.04 eV, and 47 formation energies by 0.08 (root mean squares; 3 and 6% of that gap). From each method's conduction edge, 27 two-electron levels of added O, and of N, F or Cl in an O's place, lay on average 0.60 eV higher in r²SCAN than in the RPA with G₀W₀'s edge, and 0.42 higher in HSE06 (20 and 14% of G₀W₀'s gap). DD-PBE0's and HISS's differed from the RPA's by 2 and 4% of it (root mean squares).", "lab_check": "No energy or level of this defect in an amorphous film was compared with a measurement, so those and their trends with composition are unchecked. We found no sound measured energy of a peroxide of In, Ga or Zn. In crystals, the enthalpies of making Li₂O₂, SrO₂ and BaO₂ from their metals' oxides and O₂ were compared with measured ones, at 298 K and with r²SCAN's harmonic modes. HSE06's were too high by 0.29 eV for each added O (a root mean square; 49% of their size), which misses our bar of 0.2 eV, DD-PBE0's by 49%, HISS's by 41% and r²SCAN's by 27%. HSE06's changes between metals were off by 17% of the measured changes, within our bar of 50%. In crystalline β-Ga₂O₃ a spin resonance is put down to a hole that traps itself on one O, though that is disputed. r²SCAN's search found none there, which is a miss. HSE06's direct relaxation was added after that, and so doesn't count, but traps one, with its level 0.14 eV (3% of the gap) over the valence edge. HSE06's gap of amorphous InGaZnO₄ is 21% under measured ones, and DD-PBE0's and HISS's are 8 to 9% over.", "cell": {"atoms": "In24 Ga24 Zn24 O96", "side_Å": 12.76, "film's_density_g/cm³": 5.88}, "site": "cell 4, site 95, an O that was chosen for having the largest share of its cell's highest filled level in r²SCAN", "that_O_in_the_perfect_film": {"its_metals_(and_how_many_O_each_has)": "Ga at 1.84 Å (4 O), Ga at 1.90 Å (5 O), Zn at 1.97 Å (5 O), In at 2.22 Å (6 O)", "Bader_charge_e": -1.32, "electron's_potential_energy_over_the_mean_at_O_eV": -0.18, "atoms_within_3.5_Å_of_it_xyz": "O 0.00 0.00 0.00; Ga 0.05 -1.79 0.46; Ga 0.90 -0.18 -1.67; Zn -1.50 1.15 0.54; In 1.55 1.08 1.16; O 0.80 -2.07 -1.21; O 1.75 1.56 -1.21; O -0.26 1.63 2.09; O -1.21 2.32 -1.22; O 2.70 -0.59 0.88; O 0.61 -1.87 2.18; O -2.88 -0.27 0.59; O -0.51 -0.21 -2.93; O -1.39 -2.87 0.62; Ga 0.59 3.02 -1.60"}, "cell's_gap_eV": {"r²SCAN": 1.55, "HSE06": 2.65, "DD-PBE0": 3.59, "HISS": 3.59, "HSE06, relaxed": 2.69}, "calculated_static_permittivity_in_the_correction": 12.8, "charges": [{"charge": "+2", "starting_structures": "46, of which 2 shared their charge with a band, or had no bond to hold it", "it_is": "a peroxide ion", "bonds": ["O–O at 1.515 Å"], "its_anions": [{"atom": "O", "its_metals_(and_how_many_O_each_has)": "In at 2.13 Å (6 O), In at 2.19 Å (6 O)", "Bader_charge_e": -0.7}, {"atom": "O", "its_metals_(and_how_many_O_each_has)": "In at 2.07 Å (5 O), In at 2.12 Å (6 O)", "Bader_charge_e": -0.7}], "from_the_chosen_site_Å": 3.57, "film's_change": {"furthest_move": "O by 1.39 Å", "move_over_0.5_Å": "2 O and 1 In", "bonds_broken": "2 In–O", "bonds_made": "1 In–O"}, "atoms_within_3.5_Å_xyz": "O -0.33 0.23 -0.64; O 0.33 -0.23 0.64; In 1.84 0.54 -0.63; In -0.68 -1.97 1.15; In -1.68 1.84 -0.29; O -2.49 -1.18 0.68; O -1.28 1.57 2.02; O 1.71 2.22 0.82; O 2.14 -1.50 -1.65; Ga 0.49 2.23 2.19; O -0.36 -3.13 -0.73; O 1.63 1.95 -2.20; Ga -3.10 -1.13 -1.03; O -3.10 0.67 -1.47; O 2.22 -2.61 0.72", "its_own_atoms'_wavenumbers_cm⁻¹": [859, 555, 430, 320, 283, 164], "formation_energy_eV": {"r²SCAN": 3.13, "HSE06": 3.47, "DD-PBE0": 4.3, "HISS": 4.48, "HSE06, relaxed": 3.51}, "of_which_the_images'_correction_in_r²SCAN_eV": 0.46}, {"charge": "+1", "starting_structures": "12, of which 10 spread the hole over many atoms and 2 trapped their charge on other atoms", "no_form_in_r²SCAN": "r²SCAN found none here.", "the_hole_as_it_relaxed_in_HSE06_directly,_with_that_method's_lengths_and_spins": {"atoms_with_at_least_0.1_of_the_hole's_spin": [{"atom": "O", "its_metals_(and_how_many_O_each_has)": "Zn at 1.93 Å (5 O), In at 2.12 Å (6 O), In at 2.27 Å (6 O), In at 2.28 Å (6 O)", "spin": 0.22}, {"atom": "O", "its_metals_(and_how_many_O_each_has)": "Ga at 1.86 Å (4 O), Zn at 1.89 Å (5 O), Ga at 1.96 Å (5 O), In at 2.28 Å (6 O)", "spin": 0.16, "from_the_first_Å": 3.82}, {"atom": "Zn", "spin": 0.15, "from_the_first_Å": 1.93}, {"atom": "O", "its_metals_(and_how_many_O_each_has)": "Ga at 1.85 Å (5 O), Zn at 2.02 Å (5 O), In at 2.09 Å (6 O)", "spin": 0.11, "from_the_first_Å": 2.87}], "from_the_chosen_site_Å": 3.87, "from_the_other_charges'_forms_Å": {"+2": 6.8}, "film's_change": {"furthest_move": "O by 0.14 Å"}, "notes": ["Here, in relaxed HSE06, its charge or spin has spread or gone to other atoms, so there is no value."]}}], "levels_from_the_conduction_edge_eV": {"(+2/0)": {"r²SCAN": -1.56, "HSE06": -1.74, "DD-PBE0": -2.15, "HISS": -2.24, "HSE06, relaxed": -1.75}}, "those_levels_over_the_valence_edge_eV": {"(+2/0)": {"r²SCAN": -0.02, "HSE06": 0.92, "DD-PBE0": 1.44, "HISS": 1.35, "HSE06, relaxed": 0.94}}, "notes": ["In r²SCAN the level (+2/0) is under the valence edge, so that charge's holes would rather be in the band."], "note_on_the_runs": "A run of rough relaxations has up to four, with the time of all and the steps of the longest.", "run_times": ["rough r²SCAN relaxations of a search, in our DFT code, 25 runs (168 atoms): 141 to 2,205 s each on 4 vCPUs (AMD EPYC, Intel Xeon).", "relaxations with a learned potential, and not DFT (168 atoms): 8 s on one shared H100.", "r²SCAN relaxation and single point, in our DFT code, 2 runs (168 atoms): 193 to 226 s each on 8 vCPUs (AMD EPYC).", "single points in HSE06, DD-PBE0, HISS, with the search for lower states, in our DFT code (168 atoms): 47 s on one H100.", "HSE06 relaxation and single point, in our DFT code, 2 runs (168 atoms): 22 to 83 s each on one H100.", "r²SCAN force constants by finite differences, in our DFT code, 2 runs (168 atoms): 276 to 514 s each on 8 vCPUs (AMD EPYC, Intel Xeon).", "rough r²SCAN relaxations of a search, in our DFT code (168 atoms): 49 s on 8 vCPUs (AMD EPYC).", "single points in HSE06, DD-PBE0, HISS, with the search for lower states, in our DFT code (168 atoms): 43 s on one H200.", "HSE06 relaxation and single point, in our DFT code (168 atoms): 19 s on one H200.", "single points in r²SCAN, HSE06, DD-PBE0, HISS, with the search for lower states, in our DFT code (168 atoms): 173 s on one H200.", "single points in HSE06, with the search for lower states, in our DFT code (168 atoms): 38 s on one H200."]}